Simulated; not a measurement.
{"formula": "Ca6CuAg3", "space_group": "P2_1/m", "property": "relaxed structure and formation energy", "method": {"name": "r²SCAN", "program": "dft", "known_error": "On alloys and other crystals with few anions or none in our tests, it missed measured formation enthalpies by 0.05 eV per atom and volumes by 1.5% on average. Its competing phases and elements may have used any of our builds. Put on one zero, their energies agreed within 0.13 meV per atom in nine of ten, but about one magnetic run in fifty ended in another state."}, "notes": ["A learned potential took the relaxation's first steps, and DFT finished it. No distortion of lower symmetry was looked for, except any that an order of spins or orbitals brings, so the crystal may be unstable against one.", "The hull is built from a list of measured and predicted phases of these elements, in the same method. Most of those were relaxed by a learned potential and then loosely by DFT, which in a few left the potential's cell as it was.", "In our tests the cohesive energies of 22 transition metals missed by 0.4 eV per atom on average, and a compound carries its elements' errors in proportion.", "The states at the Fermi level are averaged over about 0.1 eV.", "A label such as Ca1 counts that element's sites, in the structure's order.", "The formation energy is relative to fcc Ca, fcc Cu and fcc Ag.", "Our list of phases has no other structure of this formula, so none was compared."], "values": {"formation_energy_eV_per_atom": -0.147, "energy_above_hull_meV_per_atom": 80, "cohesive_energy_eV_per_atom": 2.65, "band_gap_eV": 0.0, "states_at_fermi_level_per_eV_per_atom": 0.66, "unenhanced_sommerfeld_coefficient_mJ_per_K2_per_mol_of_atoms": 1.55, "density_g_per_cm3": 3.49, "volume_Å3_per_atom": 29.84, "magnetic_order": "none", "dimensions_of_bonding": 3, "is_polar": false, "nearest_neighbours_Å": {"Cu–Ag": 2.78, "Ag–Ag": 2.84, "Ca–Cu": 2.99, "Ca–Ag": 3.0}, "neighbours": {"Ca1": "3 Ag (1 at 3.00 and 2 at 3.11 Å) and 5 Ca (2 at 3.68, 1 at 3.86 and 2 at 3.95 Å) [1 more Ag at 3.90 Å]", "Ca2": "4 Ag (2 at 3.19, 1 at 3.22 and 1 at 3.54 Å) and 3 Ca (1 at 3.88 and 2 at 3.89 Å)", "Ca3": "2 Ag at 3.03 Å, 2 Cu at 3.06 Å and 5 Ca (1 at 3.54, 2 at 3.83 and 2 at 3.86 Å)", "Ca4": "2 Cu at 3.05 Å, 5 Ag (2 at 3.06, 1 at 3.24 and 2 at 3.25 Å) and 5 Ca (1 at 3.51, 2 at 3.89 and 2 at 3.90 Å)", "Ca5": "4 Ag (2 at 3.06, 1 at 3.26 and 1 at 3.44 Å), 1 Cu at 3.21 Å and 5 Ca (3 at 3.86 and 2 at 3.90 Å)", "Ca6": "2 Cu at 2.99 Å, 3 Ag (2 at 3.03 and 1 at 3.13 Å) and 7 Ca at 3.51 to 3.88 Å", "Cu": "1 Ag at 2.78 Å and 7 Ca at 2.99 to 3.21 Å", "Ag1": "1 Cu at 2.78 Å and 7 Ca at 3.03 to 3.25 Å", "Ag2": "2 Ag at 2.84 Å and 7 Ca at 3.06 to 3.54 Å", "Ag3": "7 Ca at 3.00 to 3.26 Å"}, "lowest_mixture_of_other_formulas": [{"formula": "Ca5Ag3", "space_group": "I4/mcm", "share_of_atoms": 0.8, "formation_energy_eV_per_atom": -0.257, "structure_is_from": "the Materials Project"}, {"formula": "CaCu", "space_group": "P2_1/m", "share_of_atoms": 0.2, "formation_energy_eV_per_atom": -0.108, "structure_is_from": "the Materials Project"}], "energy_above_that_mixture_meV_per_atom": 80}, "structure": {"cell": {"a": 11.202, "b": 4.217, "c": 13.564, "beta": 111.32}, "sites": [["Ca", "2e", 0.0191, 0.25, 0.3835], ["Ca", "2e", 0.0735, 0.25, 0.9036], ["Ca", "2e", 0.4045, 0.25, 0.5783], ["Ca", "2e", 0.6546, 0.25, 0.8952], ["Ca", "2e", 0.66, 0.25, 0.2078], ["Ca", "2e", 0.7435, 0.25, 0.6725], ["Cu", "2e", 0.4163, 0.25, 0.2794], ["Ag", "2e", 0.1561, 0.25, 0.1569], ["Ag", "2e", 0.4093, 0.25, 0.9676], ["Ag", "2e", 0.803, 0.25, 0.4644]], "relaxed_in": "r²SCAN", "before_relaxation": {"source": "a calculated one from the Alexandria database", "space_group": "P2_1/m", "cell": {"a": 11.257, "b": 4.283, "c": 13.465, "beta": 110.71}, "sites": [["Ca", "2e", 0.0198, 0.25, 0.3805], ["Ca", "2e", 0.0771, 0.25, 0.9034], ["Ca", "2e", 0.4053, 0.25, 0.5761], ["Ca", "2e", 0.6535, 0.25, 0.8929], ["Ca", "2e", 0.6575, 0.25, 0.2079], ["Ca", "2e", 0.7447, 0.25, 0.6713], ["Cu", "2e", 0.4163, 0.25, 0.2849], ["Ag", "2e", 0.1515, 0.25, 0.1575], ["Ag", "2e", 0.4071, 0.25, 0.9674], ["Ag", "2e", 0.8039, 0.25, 0.4634]]}}, "notes_on_the_results": {"notes": ["No lower state came from starting with parallel or opposed spins."]}, "run_times": {"relaxation_and_ground_state": ["The learned potential PET-MAD, first guess at the structure, which DFT may not use (20 atoms): 17 s on 4 vCPUs (AMD EPYC).", "r²SCAN single point (20 atoms, 18 k-points, spin-polarised): 4.6 min on 4 vCPUs (Intel Xeon).", "r²SCAN single point, 14 runs (20 atoms): from 11 s (60 k-points, light settings) to 71 s (60 k-points, spin-polarised, light settings) on 16 vCPUs (Intel Xeon), summing to 11 min.", "r²SCAN relaxation (20 atoms, 70 k-points, 4 steps): 33 s on 16 vCPUs (Intel Xeon).", "r²SCAN single point with band energies (20 atoms, 80 k-points, bands at 138 k-points): 65 s on 16 vCPUs (Intel Xeon).", "Together these used 3.6 vCPU-hours."]}}